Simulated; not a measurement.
{"formula": "In2SnBi", "space_group": "Pmmn", "property": "relaxed structure and formation energy", "method": {"name": "r²SCAN+rVV10", "program": "dft"}, "notes": ["DFT took every step of the relaxation. No distortion of lower symmetry was looked for, except any that an order of spins or orbitals brings, so the crystal may be unstable against one.", "The values with spin–orbit coupling rest on a further run, with no atom moved. All the others leave it out.", "The hull is built from a list of measured and predicted phases of these elements, in the same method. Most of those were relaxed by a learned potential and then loosely by DFT, which in a few left the potential's cell as it was.", "Without spin–orbit coupling, which lowers free atoms of Tl, Pb, Bi and Po, the cohesive energy is too high.", "The states at the Fermi level are averaged over about 0.1 eV.", "A label such as In1 counts that element's sites, in the structure's order.", "The formation energy is relative to fcc In, grey Sn and rhombohedral Bi.", "Our list of phases has no other structure of this formula, so none was compared."], "caution": "Some of these results are doubtful; see the notes after them.", "structure": {"origin_choice": 2, "cell": {"a": 5.574, "b": 6.093, "c": 6.571}, "sites": [["In", "2a", 0.25, 0.25, 0.1351], ["In", "2b", 0.25, 0.75, 0.6201], ["Sn", "2a", 0.25, 0.25, 0.6173], ["Bi", "2b", 0.25, 0.75, 0.1149]], "relaxed_in": "r²SCAN+rVV10", "before_relaxation": {"source": "a calculated one from the Alexandria database", "space_group": "P2_1/m", "cell": {"a": 6.613, "b": 5.157, "c": 6.891, "beta": 92.99}, "sites": [["In", "2e", 0.134, 0.25, 0.1162], ["In", "2e", 0.669, 0.25, 0.6383], ["Sn", "2e", 0.6482, 0.25, 0.1079], ["Bi", "2e", 0.1928, 0.25, 0.6103]]}}, "values": {"formation_energy_eV_per_atom": 0.013, "energy_above_hull_meV_per_atom": 33, "cohesive_energy_eV_per_atom": 2.81, "band_gap_eV": 0.0, "states_at_fermi_level_per_eV_per_atom": 0.41, "unenhanced_sommerfeld_coefficient_mJ_per_K2_per_mol_of_atoms": 0.97, "density_g_per_cm3": 8.29, "volume_Å3_per_atom": 27.89, "magnetic_order": "none", "formation_energy_with_spin_orbit_eV_per_atom": 0.01, "band_gap_with_spin_orbit_eV": 0.0, "states_at_fermi_level_with_spin_orbit_per_eV_per_atom": 0.44, "dimensions_of_bonding": 3, "is_polar": false, "nearest_neighbours_Å": {"In–Bi": 3.05, "In–Sn": 3.05}, "neighbours": {"In1": "4 Bi (2 at 3.05 and 2 at 3.23 Å), 2 Sn at 3.17 and 3.40 Å and 2 In at 3.22 Å", "In2": "4 Sn (2 at 3.05 and 2 at 3.19 Å), 2 In at 3.22 Å and 2 Bi at 3.25 and 3.32 Å", "Sn": "6 In at 3.05 to 3.40 Å and 2 Bi at 3.30 Å", "Bi": "6 In at 3.05 to 3.32 Å and 2 Sn at 3.30 Å"}, "lowest_mixture_of_other_formulas": [{"formula": "InBi", "space_group": "F-43m", "share_of_atoms": 0.5, "formation_energy_eV_per_atom": -0.04, "structure_is_from": "the Materials Project"}, {"formula": "In", "share_of_atoms": 0.25}, {"formula": "Sn", "share_of_atoms": 0.25}], "energy_above_that_mixture_meV_per_atom": 33}, "notes_on_the_results": {"notes": ["The crystal's relaxation began in space group P2_1/m with 8 atoms in the primitive cell, and ended within 0.03 Å of the higher symmetry of space group Pmmn.", "Started from a learned potential's guess instead, DFT relaxes the crystal into another form, which isn't clearly lower.", "The InBi in the mixture lies 13 meV per atom below a measured form, which is in space group P4/nmm (COD 9008957).", "No lower state came from starting with parallel or opposed spins."], "on_the_method": {"known_error": "On compounds with a large volume per atom in our tests, it missed measured formation enthalpies by 0.06 eV per atom and volumes by 1.7% on average. Its competing phases and elements may have used any of our builds. Put on one zero, their energies agreed within 0.13 meV per atom in nine of ten, but about one magnetic run in fifty ended in another state."}}, "run_times": {"relaxation_and_ground_state": ["The learned potential PET-MAD, first guess at the structure, which DFT may not use (8 atoms): 11 s on 4 vCPUs (AMD EPYC).", "r²SCAN+rVV10 single point, 8 runs (8 atoms): from 6 s (160 k-points, light settings) to 15 s (48 k-points, spin-polarised) on 4 vCPUs (AMD EPYC), summing to 96 s.", "r²SCAN+rVV10 single point, 15 runs: from 7 s (8 atoms, 144 k-points, spin-polarised, light settings) to 15 s (16 atoms, 90 k-points, spin-polarised, light settings) on 16 vCPUs, summing to 2.6 min.", "r²SCAN+rVV10 relaxation, 6 runs (8 atoms): from 7 s (72 k-points, 2 steps) to 32 s (392 k-points, 7 steps) on 16 vCPUs (AMD EPYC), summing to 2.0 min.", "r²SCAN+rVV10 single point with band energies (8 atoms, 200 k-points, bands at 281 k-points): 13 s on 16 vCPUs (AMD EPYC).", "r²SCAN+rVV10 single point with density of states (8 atoms, 90 k-points, 720-point k-mesh for the density of states): 8 s on 16 vCPUs (AMD EPYC).", "r²SCAN+rVV10+SOC single point with density of states (8 atoms, 90 k-points, 720-point k-mesh for the density of states): 31 s on 16 vCPUs (AMD EPYC).", "Together these used 94 vCPU-minutes."]}}